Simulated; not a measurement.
{"formula": "BiSnSe3", "space_group": "P2_1/m", "property": "plasma frequency and Fermi velocity", "method": {"name": "r²SCAN+rVV10", "program": "The DFT code and BoltzTraP2 26.3.1", "known_error": "In our tests on 28 metals, its plasma frequencies missed the measured ones by 13% in the median and were mostly too high, most of all in the magnets Fe and FeSn, at 1.7 and 2.6 times the measured."}, "notes": ["BoltzTraP2 interpolated the bands from 205 irreducible k-points. The sums over the Fermi surface are at 300 K, without spin–orbit coupling. The plasma frequency is Drude's, unscreened. All electrons are taken to have one mean free path λ, which isn't calculated. Correlations that make electrons heavier are left out."], "structure": {"cell": {"a": 6.82, "b": 4.047, "c": 10.481, "beta": 98.55}, "sites": [["Bi", "2e", 0.1452, 0.25, 0.1459], ["Sn", "2e", 0.2709, 0.25, 0.5159], ["Se", "2e", 0.5428, 0.25, 0.3316], ["Se", "2e", 0.745, 0.25, 0.0191], ["Se", "2e", 0.9463, 0.25, 0.6504]], "relaxed_in": "r²SCAN+rVV10", "starting_structure": "a calculated one from the Alexandria database"}, "values": {"plasma_frequency_eV": 2.11, "rms_fermi_velocity_1e5_m_per_s": 3.92, "resistivity_times_mean_free_path_1e-16_ohm_m2": 46.1, "lowest_plasma_frequency_eV": 1.28, "highest_plasma_frequency_eV": 2.65, "resistivity_times_mean_free_path_along_best_axis_1e-16_ohm_m2": 29.7, "resistivity_times_mean_free_path_along_worst_axis_1e-16_ohm_m2": 125}, "ground_state": {"method": "r²SCAN+rVV10", "program": "dft", "energy_above_hull_meV_per_atom": 68, "magnetic_order": "none"}, "notes_on_the_results": {"notes": ["The plasma frequency is 2.65 eV at 2° from a, 2.17 along b and 1.28 at 2° from the normal to the ab plane, with a root mean square of 2.11. On their own k-mesh, these sums have 0.32 states per eV and atom at the Fermi level.", "The resistivity times λ is 29.7 × 10⁻¹⁶ Ω m² along a, 42.5 along b and 125 normal to the ab plane, with a harmonic mean of 46.1."]}, "run_times": {"this_property": ["r²SCAN+rVV10 single point with band energies, 3 runs (10 atoms, 150 k-points): from 16 s (bands at 77 k-points) to 39 s (bands at 320 k-points) on 16 vCPUs (AMD EPYC), summing to 81 s.", "BoltzTraP2, band interpolation and Boltzmann transport, 2 runs (10 atoms, 2 bands): 2 s (77 irreducible k-points) and 3 s (205 irreducible k-points) on 4 vCPUs (AMD EPYC).", "Together these used 22 vCPU-minutes."]}}